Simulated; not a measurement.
{"formula": "MnNiAl2", "space_group": "P4/mmm", "property": "magnetocrystalline anisotropy and orbital moments", "method": {"name": "r²SCAN with spin–orbit coupling, in the projected form, by second variation, summed by tetrahedra", "program": "dft", "known_error": "On 20 ferromagnetic metals in our tests, given their measured structures and orders, it had the measured easy direction for 16 and the anisotropy constant within a factor of two for 10, but another order can reverse its sign. r²SCAN has no unique form for spins that can tilt. On 60 random magnets with small cells, in the DFT code but with smearing, older PAW data and coarser k-meshes, the spin–orbit part in its multicollinear form, which we trust less, differed from the projected form's by a median of 21%, and had the other sign for 6. In the projected form, second variation came within 10% of self-consistent runs for 56 of the 58 of those that had both."}, "notes": ["The anisotropy field is 2K/M, the magnetic hardness is √(K/μ₀M²), and the bound on the energy product is for a coercivity as large as that field.", "The anisotropy is for 0 K, and includes the dipolar energy. We haven't tested the orbital moments against measurements.", "The remaining notes are on the crystal's structure and ground state.", "r²SCAN can give a metal moments that are too large, or that the real one lacks, and can choose the wrong order."], "values": {"anisotropy_constant_MJ_per_m3": 0.48, "anisotropy_energy_meV_per_magnetic_atom": 0.15, "easy_axis": "c", "direction_is_clear_of_the_k_point_error": true, "anisotropy_field_T": 1.9, "magnetic_hardness_parameter": 1.19, "bound_on_the_energy_product_kJ_per_m3": 84, "spin_magnetisation_T": 0.65, "orbital_moments_μB": {"spins along c": {"Mn": 0.018, "Ni": 0.003}, "spins along a": {"Mn": 0.012, "Ni": 0.0}}}, "measured": ["Measured on Ni0.5Mn0.5Al (alloy, Pm-3m): saturation moment per atom 0.385 μB (4 K, vibrating sample magnetometry)."], "structure": {"cell": {"a": 2.796, "c": 6.497}, "sites": [["Mn", "1a", 0, 0, 0], ["Ni", "1b", 0, 0, 0.5], ["Al", "2h", 0.5, 0.5, 0.2702]], "relaxed_in": "r²SCAN", "starting_structure": "a calculated one from the Materials Project"}, "ground_state": {"method": "r²SCAN", "program": "dft", "energy_above_hull_meV_per_atom": 9, "magnetic_order": "ferromagnetic"}, "notes_on_the_results": {"notes": ["Spin–orbit coupling is added to the collinear state by second variation. In r²SCAN the spin moments within atomic spheres are Mn 3.00, Al −0.06 μB.", "The easy axis is c. Spins at right angles to it, along a, cost 0.152 meV per magnetic atom more, so K = 0.48 MJ/m³, to within about 0.01 from the k-points and how they are summed.", "In meV per magnetic atom, the energy along a less that along c is made of +0.242 from spin–orbit coupling in second variation with smearing, −0.001 from removing the smearing and −0.089 from the dipolar fields between the atoms (without a sample's shape). Half the change in each element's spin–orbit energy is Mn +0.227, Ni +0.010, Al +0.005. That splits what two elements cause together equally between them, and would add up to the first part if second order were exact.", "Orbital moments are means over a site's atoms, projected on orthogonalised (Löwdin) atomic orbitals, in second variation, and positive where parallel to the atom's spin.", "The dipolar part is summed over the spin density of the run without spin–orbit coupling. It leaves out each atom's field on itself, taking an atom to be all the points that lie nearest to it. With touching spheres as the atoms, it would be −0.088 meV per magnetic atom, in place of −0.089.", "In its projected form, r²SCAN sees the spin density only along the direction that is being tested, so a tilt of the spins away from that direction has no exchange field.", "The finest k-mesh has 8,112 points. The directions' energies are summed on it by tetrahedra, which have no smearing but converge more slowly with the k-mesh. The density, the spin and orbital moments and the elements' shares have a Gaussian smearing of 0.1 eV. The PAW data and the cutoff, of 528 eV, are the defaults of the DFT code."]}, "run_times": {"this_property": ["r²SCAN single point (4 atoms, 1,014 k-points, spin-polarised): 10 s on 4 vCPUs (Intel Xeon).", "NumPy and SciPy, dipolar sum over the spin density: 1 s on 4 vCPUs (Intel Xeon).", "r²SCAN single point with force-theorem magnetic anisotropy, continued from the converged state (4 atoms, 1,014 k-points, 8,112-point k-mesh for the non-self-consistent bands, spin-polarised): 64 s on 4 vCPUs (Intel Xeon).", "Together these used 5.0 vCPU-minutes."]}}